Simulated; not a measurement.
{"material": "amorphous Si₈₆Ca₈B₆ oxynitride with 35% N", "nominal_atomic_percent": {"B": 2.3, "Ca": 3.07, "N": 21.58, "O": 40.08, "Si": 32.97}, "how_its_cells_were_made": "The learned potential PET-MAD-S 1.6 cooled 6 melts of about 100 atoms (starting temperature 4000 to 4500 K) at 110 to 120 K/ps, with its pressure corrected to DFT's, to 45% of their starting temperature, and then to 300 K in a few ps. VASP, in r²SCAN+rVV10 without spin, then relaxed each glass's atoms and volume at 0 K. Springs kept the hot anions from pairing. So fast a quench leaves more disorder than a real glass has, and the composition may really crystallise or unmix.", "cell": "Number 6 of 6. One cell's values scatter about the glass's.", "atoms_in_the_cell": {"B": 2, "Ca": 3, "N": 22, "O": 41, "Si": 34}, "structure": {"method": "A learned potential's quench, last relaxed in r²SCAN+rVV10 by our DFT code.", "cubic_cell_side_angstrom": 10.952, "positions_angstrom": {"B": [[8.2, 5.37, 9.54], [6.59, 5.4, 5.97]], "Ca": [[1.17, 7.56, 4.48], [7.07, 7.64, 8.85], [10.48, 8.64, 7.29]], "N": [[2.17, 0.72, 10.11], [5.07, 8.3, 4.87], [3.59, 1.56, 7.84], [10.3, 0.41, 10.74], [4.18, 7.92, 7.64], [4.01, 9.79, 9.21], [3.73, 6.26, 4.95], [6.86, 5.4, 9.67], [4.24, 10.43, 6.24], [0.81, 7.24, 0.87], [4.99, 1.16, 10.32], [1.15, 0.46, 1.95], [9.12, 2.56, 1.45], [5.3, 7.64, 10.44], [4.95, 6.54, 2.29], [5.8, 4.41, 5.3], [6.72, 1.5, 8.55], [9.39, 4.72, 10.16], [8.25, 4.82, 1.93], [2.39, 1.14, 5.33], [5.12, 1.83, 5.3], [0.12, 4.38, 1.37]], "O": [[9.71, 6.97, 2.37], [10.71, 4.6, 7.7], [0.42, 2.81, 6.02], [7.96, 5.55, 5.97], [6.93, 2.93, 10.79], [5.03, 4.43, 0.63], [1.02, 5.6, 3.23], [3.19, 8.41, 2.96], [9.62, 8.91, 0.59], [7.71, 0.48, 0.26], [0.59, 9.13, 9.83], [2.91, 3.77, 5.52], [0.09, 0.16, 4.59], [9.76, 3.79, 3.81], [8.19, 8.38, 6.24], [7.23, 2.73, 3.65], [4.97, 3.6, 9.08], [0.4, 6.66, 9.12], [2.72, 5.34, 1.19], [5.54, 9.0, 1.87], [0.12, 9.08, 2.88], [1.1, 0.26, 7.43], [8.84, 6.28, 8.55], [9.07, 9.29, 8.99], [4.06, 4.19, 3.18], [1.3, 9.26, 5.87], [1.28, 3.0, 3.58], [7.62, 2.55, 6.17], [8.42, 0.07, 6.88], [7.81, 6.95, 3.92], [1.03, 2.57, 8.58], [7.34, 7.26, 1.27], [5.95, 6.39, 6.69], [10.18, 7.07, 5.52], [2.67, 7.41, 9.9], [3.51, 10.25, 0.91], [9.41, 0.13, 2.43], [9.45, 2.22, 7.91], [4.47, 10.62, 3.49], [6.74, 10.32, 5.04], [6.32, 9.54, 7.6]], "Si": [[1.98, 1.25, 8.46], [3.76, 0.01, 10.42], [8.17, 6.46, 2.4], [10.24, 5.52, 8.91], [4.11, 9.65, 2.27], [8.59, 6.95, 5.37], [3.92, 1.16, 6.13], [4.98, 2.01, 8.76], [9.12, 0.93, 1.02], [1.14, 7.63, 10.2], [4.31, 7.34, 3.66], [4.13, 4.56, 4.77], [5.96, 4.17, 10.29], [0.23, 4.1, 3.09], [0.97, 0.58, 0.35], [7.43, 9.84, 6.41], [6.42, 2.79, 5.09], [1.76, 2.69, 5.1], [10.94, 10.78, 2.98], [4.63, 9.6, 7.63], [4.07, 8.05, 9.43], [6.7, 1.39, 10.32], [8.02, 1.61, 7.41], [10.82, 2.99, 7.53], [8.45, 3.38, 2.85], [4.21, 5.07, 1.82], [5.74, 7.57, 1.08], [1.26, 10.87, 5.77], [1.2, 5.7, 1.55], [10.0, 9.73, 10.18], [5.15, 10.02, 4.84], [9.46, 4.14, 0.79], [4.64, 7.21, 6.16], [10.51, 8.14, 1.67]]}}, "density": {"method": "The volume that VASP's r²SCAN+rVV10 gave after the learned potential's quench.", "known_error": "It was 4% from the measured density (root mean square) in 45 oxide glasses and dense films.", "g_per_cm3": 2.61}, "thermal_conductivity": {"method": "Calculated by the harmonic theory of Allen and Feldman, in r²SCAN+rVV10 without spin, by our plane-wave PAW DFT code. That relaxed the cell's atoms again at its volume, to 0.003 eV/Å, and found its force constants by perturbation theory, at 500 eV and Γ. They were interpolated to 4×4×4 wavevectors, with the long-ranged forces of the Born charges. A mode's diffusivity sums its couplings to the others by the heat flux, and we gave that sum's delta function a Gaussian's standard deviation of 1.6 meV, which is four spacings of the lower half of the modes. The modes have Bose–Einstein statistics, and the structure is frozen at every temperature. Anharmonicity, the long free paths of sound waves, any electrons' heat and a film's interfaces are left out.", "known_error": "It usually reads low, and it failed its check on films. For about 55 bulk oxide glasses at room temperature, it gave a median 0.8 of the measured value, and 0.65 to 1.1 for eight in ten. About a quarter of those were measured as diffusivities, which we multiplied by our own heat capacities. For 19 oxide and nitride films the median was 0.8 too, but that range was 0.5 to 1.6, and it predicted the changes between one laboratory's films no better than assuming none. In–Zn and In–Ga–Zn oxides read 0.45 to 0.75, and no oxide of Hf or Zr could be checked. Other temperatures are nearly unchecked, and the cold values can be much lower still, as Si₃N₄'s was at 100 K.", "at_300_k_w_per_m_k": 0.991, "along_x_y_and_z_at_300_k_w_per_m_k": [0.981, 0.983, 1.01], "by_temperature_w_per_m_k": {"100 K": 0.438, "150 K": 0.644, "200 K": 0.795, "250 K": 0.906, "300 K": 0.991, "400 K": 1.11, "500 K": 1.18, "600 K": 1.23}}, "dielectric_response": {"method": "Perturbation theory in r²SCAN+rVV10 by our DFT code, on a shifted 2×2×2 mesh, with the ions' part from the harmonic modes at Γ. One soft mode can dominate that part in a cell.", "known_error": "These weren't themselves checked against measurements. In 356 oxide cells both constants were a median 2% above those of a method in VASP, whose static constant erred by about 25% against measured oxides. That one was 1.6 to 1.8 times too high for five of nine films with much La or Zr, and only 0.4 to 0.6 of the four highest measured constants, those of Nb₂O₅, SrTa₂O₆, LaLuO₃ and a bismuth borate.", "electronic_dielectric_constant": 2.81, "static_dielectric_constant": 6.15, "mean_born_charges_e": {"B": 1.85, "Ca": 2.44, "N": -2.09, "O": -1.77, "Si": 3.17}}, "run_times": ["r²SCAN+rVV10 relaxation, perturbation theory with a field and Allen–Feldman sums in our DFT code (102 atoms): 366 s on 16 vCPUs (AMD EPYC)."]}